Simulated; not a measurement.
{"material": "I4/mmm In(101) on P-4m2 InGaAs₂(112) [zincblende (110)]", "family": "metals on semiconductors and insulators", "design": {"substrate": "InGaAs2", "film": "In", "fit": 1}, "method": "One abrupt interface between two stoichiometric slabs in vacuum, at 0 K, with the film strained to the substrate. Indices are on the axes of each space group's standard setting. Each crystal was relaxed beforehand in r²SCAN+rVV10 in VASP. The learned potential PET-MAD ranked its faces and endings, and with D3 chose the arrangement, and but for magnetic metals and some other magnets set the film's thinning and inner displacements and each slab's far face, which DFT holds as they are. r²SCAN+rVV10 in our DFT code (PAW, 480 eV, dipole correction) relaxed up to 6 Å on each side of the interface, and the same atoms of each slab alone, for up to three pairs of endings. The values are those of the pair with the highest work of separation less the cost of its two cuts, which is the potential's less what the bare slabs gain in DFT. Band edges are those of the unstrained bulk crystals in HSE06, plus any spin–orbit shift from r²SCAN in VASP, lined up by the atoms' potentials in each slab's middle, and followed to the interface along any field there.", "check_against_measurements": {"summary": "The barriers were compared with published measurements on 249 pairs, whatever face was measured and with a pair's two barriers related by its measured gap, and were 0.45 eV off for electrons and 0.53 for holes (root mean square), with the largest misses on wide gaps. Their differences between two substrates under one metal beat predicting none, though for electrons only narrowly without the gaps of over 5 eV, but those between two metals on one substrate didn't: they were 0.44 eV off against 0.38, though 70% of those measured at 0.2 eV or more had the right sign. The works were compared with those of 62 pairs, mostly from liquid drops on ceramics or glass and then raised by 28% (the median by which the solid metals' calculated surface energies exceed their liquids' measured surface tensions), and were 0.76 J/m² too high on average, most of all on nitrides, SiC and diamond, and their differences were worse than predicting none (1.04 against 0.54 J/m²). The dipole is unchecked. Where two metals' barriers were calculated to differ by 0.65 eV or more, the measured difference was typically a third of that, so a ranking of metals is the calculation's, and may not hold in real contacts. The 25 electron barriers that were calculated at 0.6 eV or less, with 1.5 eV or more for holes, were 0.5 eV too low on average. About a fifth of the library was added after this comparison: most of its magnets, ordered alloys and semimetals, every crystal of over 24 atoms, and those with Pr, Nd or a noble gas. Eleven electron barriers with those metals, seven of them Cr's, were then 0.77 eV off, or 0.43 without Cr on BN, which was 2.2 eV too low. Three more were stopped unfinished.", "properties": {"electron barrier": {"bar": "missed, with an error in a change of substrate of 0.63 eV, against a bar of 0.40 and 1.31 for predicting no change", "least_change_taken_as_resolved": "0.65 eV"}, "hole barrier": {"bar": "missed, with an error in a change of substrate of 0.80 eV, against a bar of 0.40 and 1.71 for predicting no change", "least_change_taken_as_resolved": "0.8 eV"}}, "failed": {"a barrier's change between two metals on one substrate": "an error of 0.44 eV, against a bar of 0.40 and 0.38 for predicting no change", "work of separation": "an error in a change of 1.04 J/m², against a bar of 0.45 and 0.54 for predicting no change"}}, "warnings": ["InGaAs₂ is a small ordered cell, which stands for a crystal whose mixed atoms are usually disordered. Its gap and band edges may differ from a random one's by a few tenths of an eV.", "Nothing tests how far the two crystals would react in time, or whether this interface could be grown. Other faces, endings or oxygen contents can give very different values."], "caution": "Some of these results are doubtful; see the notes after them.", "substrate": {"formula": "InGaAs2", "space_group": "P-4m2", "face": "(112)", "cells_in_the_ending": 1, "outer_planes_before_relaxing": "InGaAs₂, InGaAs₂ at 2.2 Å", "on_the_relaxed_bare_face": "each element's outermost atom lies at a depth of 0.0 Å for As, 0.7 Å for In and 0.8 Å for Ga", "hse06_gap_eV": 0.56, "r2scan_rvv10_gap_without_spin_orbit_coupling_eV": 0.33, "spin_orbit_coupling_included": true, "bare_ionisation_energy_eV": 5.05, "bare_electron_affinity_eV": 4.49}, "film": {"formula": "In", "space_group": "I4/mmm", "face": "(101)", "cells_in_the_ending": 1, "outer_planes_before_relaxing": "In, In at 2.7 Å", "note": "The lattice lengths are the unstrained crystal's, and the bare levels the strained film's.", "bare_work_function_eV": 3.98}, "fit": "10 cells of In(101) on 2 of InGaAs₂(112), with [10-1] along [1-10], in 97.2 Å² and 138 atoms; the film is strained by +1.3% and +0.7% in the plane and −1.5% along its normal", "values": {"electron_barrier_eV": 0.19, "hole_barrier_eV": 0.37, "work_of_separation_J_per_m2": 0.72, "shortest_distance_across_A": 2.7, "interface_dipole_eV": -0.69}, "standard_errors": {"electron_barrier_eV": 0.2, "hole_barrier_eV": 0.2, "interface_dipole_eV": 0.2}, "definitions": {"electron_barrier_eV": "The substrate's conduction edge less the Fermi level.", "hole_barrier_eV": "The Fermi level less the substrate's valence edge.", "work_of_separation_J_per_m2": "The energy to part the interface into two relaxed slabs, with the film still strained.", "shortest_distance_across_A": "The shortest distance between an atom of the substrate and one of the film.", "interface_dipole_eV": "How far joining raises the film's levels against the substrate's, from where a common vacuum level puts them.", "standard_errors": "Rough allowances for tied endings, a field in a slab, charge in r²SCAN's bands or a semimetal's gap on the k-mesh. They aren't statistical, and leave out the method's own error."}, "search": ["the learned potential PET-MAD, with D3's dispersion, relaxed 32 placings, and has a work of separation of 0.73 J/m² for this one", "InGaAs₂ ends, before relaxing and in one cell of its face, in InGaAs₂, InGaAs₂ at 2.2 Å", "InGaAs₂'s indices are on its ordered cell's axes, and its (112) is the (110) face of its parent zincblende"], "other_endings": [], "bonding": "shortest distance across 2.70 Å (In–As, the film's atom first); contacts within 1.17 times their covalent radii and 0.7 Å of both atoms' shortest: In–As 4.1 per nm² at 2.70–2.76 Å, In–Ga 2.1 per nm² at 2.71–2.76 Å, In–In 3.1 per nm² at 2.87–3.15 Å", "structure": {"cell_A": [[5.839, 0.0, 0.0], [0.0, 16.643, 0.0], [0.0, 0.0, 48.0]], "symbols": "As In Ga As As In Ga As As In Ga As As In Ga As As In Ga As As In Ga As As In Ga As As In Ga As As In Ga As As In Ga As As In Ga As As In Ga As As In Ga As As In Ga As As In Ga As As In Ga As As In Ga As As In Ga As As In Ga As As In Ga As As In Ga As As In Ga As In In In In In In In In In In In In In In In In In In In In In In In In In In In In In In In In In In In In In In In In In In In In In In In In In In", "substrate_atoms": 88, "positions_from_the_learned_potential_A": [[4.31, 1.68, 6.79], [5.43, 3.92, 7.53], [5.42, 8.0, 7.59], [4.08, 6.08, 6.95], [1.47, 7.96, 9.13], [2.94, 1.8, 9.06], [2.93, 5.97, 9.14], [1.48, 3.97, 9.3], [4.37, 5.92, 11.18], [5.82, 8.09, 11.3], [5.82, 3.9, 11.29], [4.33, 1.92, 11.32], [1.46, 3.85, 13.27], [2.92, 6.02, 13.35], [2.92, 1.86, 13.35], [1.46, 8.18, 13.44], [4.38, 1.8, 15.35], [5.84, 3.97, 15.43], [-0.0, 8.13, 15.43], [4.38, 6.13, 15.52], [1.46, 8.08, 17.43], [2.92, 1.92, 17.51], [2.92, 6.08, 17.51], [1.46, 4.09, 17.6], [4.38, 6.03, 19.51], [-0.0, 8.19, 19.59], [5.84, 4.03, 19.59], [4.38, 2.04, 19.68], [1.46, 3.98, 21.59], [2.92, 6.15, 21.67], [2.92, 1.98, 21.67], [1.46, 8.31, 21.76], [4.35, 1.92, 23.7], [0.01, 4.05, 23.76], [5.82, 8.26, 23.72], [4.41, 6.24, 23.8], [1.45, 8.18, 25.71], [2.91, 2.0, 25.89], [2.9, 6.2, 25.73], [1.46, 4.19, 25.93], [4.19, 6.14, 27.81], [0.07, 16.5, 28.02], [5.74, 4.18, 27.85], [4.46, 2.07, 28.01], [4.31, 10.0, 6.79], [5.43, 12.24, 7.53], [5.42, 16.32, 7.59], [4.08, 14.4, 6.95], [1.47, 16.28, 9.13], [2.94, 10.12, 9.06], [2.93, 14.29, 9.14], [1.48, 12.29, 9.3], [4.37, 14.24, 11.18], [5.82, 16.42, 11.3], [5.82, 12.22, 11.29], [4.33, 10.24, 11.32], [1.46, 12.17, 13.27], [2.92, 14.34, 13.35], [2.92, 10.18, 13.35], [1.46, 16.5, 13.44], [4.38, 10.13, 15.35], [5.84, 12.29, 15.43], [-0.0, 16.45, 15.43], [4.38, 14.46, 15.52], [1.46, 16.4, 17.43], [2.92, 10.24, 17.51], [2.92, 14.4, 17.51], [1.46, 12.41, 17.6], [4.38, 14.35, 19.51], [-0.0, 16.52, 19.59], [5.84, 12.35, 19.59], [4.38, 10.36, 19.68], [1.46, 12.3, 21.59], [2.92, 14.47, 21.67], [2.92, 10.31, 21.67], [1.46, 16.63, 21.76], [4.37, 10.25, 23.68], [0.01, 12.4, 23.75], [5.82, 16.58, 23.75], [4.39, 14.57, 23.84], [1.42, 16.5, 25.77], [2.95, 10.32, 25.87], [2.9, 14.55, 25.82], [1.52, 12.51, 25.9], [4.26, 14.43, 27.88], [0.06, 8.16, 27.93], [5.8, 12.53, 27.75], [4.51, 10.44, 27.99], [0.17, 14.72, 41.21], [1.17, 16.38, 38.53], [5.09, 16.39, 35.95], [5.82, 14.78, 32.96], [0.85, 12.75, 30.35], [3.09, 16.39, 41.21], [4.09, 1.41, 38.53], [2.17, 1.41, 35.95], [3.11, 16.43, 33.22], [3.63, 14.2, 30.52], [0.17, 1.41, 41.21], [1.17, 3.07, 38.53], [5.09, 3.08, 35.95], [0.09, 1.59, 32.54], [1.35, 16.17, 30.56], [3.09, 3.07, 41.21], [4.09, 4.73, 38.53], [2.17, 4.74, 35.95], [3.16, 2.95, 33.46], [3.25, 1.81, 30.4], [0.17, 4.74, 41.21], [1.17, 6.4, 38.53], [5.09, 6.41, 35.95], [0.41, 4.74, 33.31], [1.09, 3.93, 30.3], [3.09, 6.4, 41.21], [4.09, 8.06, 38.53], [2.17, 8.07, 35.95], [3.18, 6.38, 33.5], [4.09, 4.77, 31.06], [0.17, 8.07, 41.21], [1.17, 9.73, 38.53], [5.09, 9.74, 35.95], [0.42, 8.05, 33.38], [2.14, 6.62, 29.56], [3.09, 9.73, 41.21], [4.09, 11.39, 38.53], [2.17, 11.4, 35.95], [3.1, 9.93, 33.42], [4.14, 8.13, 31.19], [0.17, 11.39, 41.21], [1.17, 13.06, 38.53], [5.09, 13.06, 35.95], [0.07, 11.51, 33.14], [1.02, 9.44, 30.6], [3.09, 13.06, 41.21], [4.09, 14.72, 38.53], [2.17, 14.73, 35.95], [2.92, 13.15, 33.4], [3.6, 11.13, 30.46]], "relaxed_positions_A": [[4.31, 1.68, 6.79], [5.43, 3.92, 7.53], [5.42, 8.0, 7.59], [4.08, 6.08, 6.95], [1.47, 7.96, 9.13], [2.94, 1.8, 9.06], [2.93, 5.97, 9.14], [1.48, 3.97, 9.3], [4.37, 5.92, 11.18], [5.82, 8.09, 11.3], [5.82, 3.9, 11.29], [4.33, 1.92, 11.32], [1.46, 3.85, 13.27], [2.92, 6.02, 13.35], [2.92, 1.86, 13.35], [1.46, 8.18, 13.44], [4.38, 1.8, 15.35], [5.84, 3.97, 15.43], [0.0, 8.13, 15.43], [4.38, 6.13, 15.52], [1.46, 8.08, 17.43], [2.92, 1.92, 17.51], [2.92, 6.08, 17.51], [1.46, 4.09, 17.6], [4.38, 6.03, 19.51], [0.0, 8.19, 19.59], [5.84, 4.03, 19.59], [4.38, 2.04, 19.68], [1.46, 3.98, 21.59], [2.92, 6.15, 21.67], [2.92, 1.98, 21.67], [1.46, 8.31, 21.76], [4.34, 1.91, 23.69], [0.01, 4.05, 23.76], [5.82, 8.25, 23.73], [4.41, 6.23, 23.8], [1.44, 8.16, 25.72], [2.9, 1.98, 25.89], [2.91, 6.19, 25.74], [1.46, 4.18, 25.92], [4.19, 6.12, 27.83], [0.07, 16.49, 28.06], [5.74, 4.15, 27.86], [4.45, 2.05, 28.01], [4.31, 10.0, 6.79], [5.43, 12.24, 7.53], [5.42, 16.32, 7.59], [4.08, 14.4, 6.95], [1.47, 16.28, 9.13], [2.94, 10.12, 9.06], [2.93, 14.29, 9.14], [1.48, 12.29, 9.3], [4.37, 14.24, 11.18], [5.82, 16.42, 11.3], [5.82, 12.22, 11.29], [4.33, 10.24, 11.32], [1.46, 12.17, 13.27], [2.92, 14.34, 13.35], [2.92, 10.18, 13.35], [1.46, 16.5, 13.44], [4.38, 10.13, 15.35], [5.84, 12.29, 15.43], [0.0, 16.45, 15.43], [4.38, 14.46, 15.52], [1.46, 16.4, 17.43], [2.92, 10.24, 17.51], [2.92, 14.4, 17.51], [1.46, 12.41, 17.6], [4.38, 14.35, 19.51], [0.0, 16.52, 19.59], [5.84, 12.35, 19.59], [4.38, 10.36, 19.68], [1.46, 12.3, 21.59], [2.92, 14.47, 21.67], [2.92, 10.31, 21.67], [1.46, 16.63, 21.76], [4.37, 10.24, 23.67], [0.01, 12.39, 23.76], [5.83, 16.58, 23.75], [4.4, 14.57, 23.83], [1.41, 16.49, 25.79], [2.94, 10.3, 25.86], [2.91, 14.55, 25.8], [1.54, 12.51, 25.88], [4.27, 14.43, 27.85], [0.06, 8.13, 27.96], [5.84, 12.53, 27.76], [4.55, 10.43, 27.94], [0.31, 14.69, 41.3], [1.3, 16.35, 38.62], [5.22, 16.36, 36.04], [5.8, 14.85, 33.05], [0.74, 12.77, 30.41], [3.23, 16.36, 41.3], [4.22, 1.37, 38.62], [2.3, 1.38, 36.04], [3.08, 16.48, 33.23], [3.63, 14.08, 30.47], [0.31, 1.38, 41.3], [1.3, 3.04, 38.62], [5.22, 3.05, 36.04], [0.08, 1.67, 32.44], [1.41, 16.06, 30.57], [3.23, 3.04, 41.3], [4.22, 4.7, 38.62], [2.3, 4.71, 36.04], [3.19, 2.99, 33.51], [3.14, 1.87, 30.36], [0.31, 4.71, 41.3], [1.3, 6.37, 38.62], [5.22, 6.38, 36.04], [0.39, 4.77, 33.39], [1.08, 4.04, 30.3], [3.23, 6.37, 41.3], [4.22, 8.03, 38.62], [2.3, 8.04, 36.04], [3.2, 6.36, 33.54], [4.1, 4.81, 31.02], [0.31, 8.04, 41.3], [1.3, 9.7, 38.62], [5.22, 9.71, 36.04], [0.5, 8.02, 33.44], [2.14, 6.7, 29.59], [3.23, 9.7, 41.3], [4.22, 11.36, 38.62], [2.3, 11.37, 36.04], [3.17, 9.97, 33.47], [4.12, 8.15, 31.26], [0.31, 11.36, 41.3], [1.3, 13.02, 38.62], [5.22, 13.03, 36.04], [0.11, 11.56, 33.27], [0.93, 9.49, 30.67], [3.23, 13.03, 41.3], [4.22, 14.69, 38.62], [2.3, 14.7, 36.04], [3.0, 13.14, 33.43], [3.5, 11.06, 30.35]], "largest_force_eV_per_A": 0.024}, "notes_on_the_results": {"known_limit": "Against measurements of liquid metals on crystals with a gap, this method's works of separation did worse than predicting no change. They are those of ideal, clean faces, and can be many times the measured ones, above all on diamond, SiC and nitrides. ", "warnings": ["The Fermi level has reached r²SCAN's own conduction band, whose carriers hold it back, so the barriers are less sure. The edges are read just behind the relaxed atoms.", "The joined cell has rearranged, moving an atom of In in In by 1.4 Å, and another search could end elsewhere.", "The calculated cell of In differs in shape from its measured one by over 5%, so the fit and the strains may not be the real crystal's."]}, "run_times": ["structure search with the learned potential PET-MAD and D3 (138 atoms): 301 s on 16 vCPUs (AMD EPYC).", "r²SCAN+rVV10 potentials and edges of a bulk crystal in our DFT code (4 atoms): 6 s on 16 vCPUs (AMD EPYC).", "HSE06 band edges of a bulk crystal in our DFT code (4 atoms): 7 s on 16 vCPUs (AMD EPYC).", "r²SCAN+rVV10 relaxation of a slab in our DFT code, 3 runs (50 to 138 atoms): 144 to 1,212 s each on 16 vCPUs (Intel Xeon).", "r²SCAN+rVV10 single point of a slab in our DFT code, 3 runs (50 to 138 atoms): 39 to 613 s each on 16 vCPUs (Intel Xeon)."]}